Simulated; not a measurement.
{"formula": "Ca6Ag16N", "space_group": "Im-3m", "property": "surface energy and work function", "of": {"face": "(2 1 1)", "termination": "half a plane of Ca2Ag2, with 2 Ag at 0.59 Å beneath it as cut"}, "method": {"name": "r²SCAN on a slab", "program": "dft", "known_error": "In our r²SCAN tests, work functions were 0.2 eV too low on average and up to 0.7 (37 faces of 16 crystals), and five elements' mean surface energies within 21% of measurement; compounds' are untested."}, "notes": ["The surface stress is rough: in our test on one face of a metal, it went from 0.8 to 1.9 N/m with the mesh and the thickness.", "The cut leaves half of one plane on each side, and a face that ends in a whole plane can have very different values.", "The cut breaks 27.3 Ca–Ag (3.20 to 3.51 Å), 17.1 Ag–Ag (2.79 to 3.00 Å) and 1.7 Ca–N (2.50 Å) bonds per nm², for the two new faces together.", "The slab is bare and stoichiometric. A learned potential (PET-OMat) chose its cut and starting positions, from which r²SCAN relaxed it. A reconstruction may have been missed, and no other thickness was tried."], "values": {"surface_energy_J_per_m2": 0.91, "work_function_eV": 3.14, "tensile_surface_stress_averaged_over_directions_N_per_m": 0.7, "outer_atoms_move_out_from_slab_middle_A": {"Ca": -0.29, "Ag": -0.08}}, "structure": {"cell": {"a": 9.782}, "sites": [["Ca", "12e", 0.2553, 0, 0], ["Ag", "8c", 0.25, 0.25, 0.25], ["Ag", "24h", 0, 0.3467, 0.3467], ["N", "2a", 0, 0, 0]], "relaxed_in": "r²SCAN", "starting_structure": "a measured one from the Crystallography Open Database", "slab": {"atoms": 69, "thickness_A": 12.0, "surface_cell": {"a": 8.47, "b": 13.83, "gamma": 90.0}}}, "ground_state": {"method": "r²SCAN", "program": "dft", "energy_above_hull_meV_per_atom": 0, "magnetic_order": "none"}, "notes_on_the_results": {"notes": ["Another cut of this face gives 0.9 J/m², as the mean of its two sides."]}, "run_times": {"this_property": ["The learned potential PET-OMat, first guess at the structure, which DFT may not use (23 atoms): 10 s on 4 vCPUs (AMD EPYC).", "The learned potential PET-OMat, screening and relaxations of candidate slabs, 4 runs: from 37 s (at most 112 atoms, 1 face) to 2.3 min (at most 112 atoms, 6 faces) on 16 vCPUs, summing to 4.6 min.", "r²SCAN relaxation in a fixed cell, 9 runs (cell with vacuum, 4 steps): from 54 s (46 atoms, 25 k-points) to 4.1 min (69 atoms, 15 k-points) on 16 vCPUs (AMD EPYC), summing to 18 min.", "r²SCAN single point, 12 runs: from 60 s (23 atoms, 504 k-points) to 4.2 min (69 atoms, 28 k-points, cell with vacuum) on 16 vCPUs (AMD EPYC), summing to 29 min.", "Together these used 14 vCPU-hours.", "These runs were for 9 cuts of its faces together."]}}